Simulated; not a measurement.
{"formula": "Ba6PtAgAu2", "space_group": "R3", "property": "Bader charges", "method": {"name": "r²SCAN, with Bader's analysis of the density", "program": "our DFT code", "known_error": "In our tests on over 100 crystals, our DFT code's and VASP's mean charges of an element differed by 0.01 e in the median, and by about 0.3 e at most, in perchlorates, where our DFT code's match a calculation with all the electrons."}, "notes": ["A Bader charge is not an oxidation state: in a salt it's usually smaller, and in an alloy it also counts how the atoms share the space.", "Our own script averages the atoms' charges, and gives any maximum of the density on a bond between two like atoms of a non-metal or metalloid to those atoms.", "Electrons between the atoms, as in an electride, count as an atom's unless the density has a maximum there.", "The values leave out spin–orbit coupling."], "structure": {"cell": {"a": 8.122, "c": 22.843}, "sites": [["Ba", "9b", 0.0038, 0.3238, 0], ["Ba", "9b", 0.0055, 0.6919, 0.8396], ["Pt", "3a", 0, 0, 0.923], ["Ag", "3a", 0, 0, 0.4221], ["Au", "3a", 0, 0, 0.2527], ["Au", "3a", 0, 0, 0.7454]], "relaxed_in": "r²SCAN", "starting_structure": "a calculated one from the Alexandria database"}, "values": {"mean_charges_e": {"Ba": 1.04, "Pt": -1.87, "Ag": -1.32, "Au": -1.54}, "mean_basin_volumes_Å3": {"Ba": 39.6, "Pt": 47.2, "Ag": 50.5, "Au": 49.8}}, "ground_state": {"method": "r²SCAN", "program": "our DFT code", "energy_above_hull_meV_per_atom": 36, "magnetic_order": "none"}, "run_times": {"this_property": ["Our DFT code, r²SCAN single point with Bader charges (10 atoms, 6×6×6 k-mesh): 23 s on 16 vCPUs (AMD EPYC)."]}}